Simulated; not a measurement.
{"formula": "La4Zn2S", "space_group": "C2/m", "property": "Bader charges", "method": {"name": "r²SCAN, with Bader's analysis of the density", "program": "our DFT code", "known_error": "In our tests on over 100 crystals, our DFT code's and VASP's mean charges of an element differed by 0.01 e in the median, and by about 0.3 e at most, in perchlorates, where our DFT code's match a calculation with all the electrons."}, "notes": ["Sites are numbered by element in the order of the structure's list, and are given only where an element's atoms differ by 0.05 e or more.", "A Bader charge is not an oxidation state: in a salt it's usually smaller, and in an alloy it also counts how the atoms share the space.", "Our own script averages the atoms' charges, and gives any maximum of the density on a bond between two like atoms of a non-metal or metalloid to those atoms.", "Electrons between the atoms, as in an electride, count as an atom's unless the density has a maximum there."], "caution": "The crystal's structure or ground state is in some doubt; see the notes after the results.", "values": {"mean_charges_e": {"La": 1.08, "Zn": -1.37, "S": -1.58}, "charges_of_unlike_sites_e": {"La1": 1.05, "La2": 1.11}, "mean_basin_volumes_Å3": {"La": 29.4, "Zn": 31.4, "S": 26.9}}, "structure": {"cell": {"a": 13.605, "b": 4.163, "c": 9.015, "beta": 125.69}, "sites": [["La", "4i", 0.092, 0, 0.385], ["La", "4i", 0.3287, 0, 0.9179], ["Zn", "4i", 0.3908, 0, 0.3292], ["S", "2a", 0, 0, 0]], "relaxed_in": "r²SCAN", "starting_structure": "a calculated one from the Alexandria database"}, "ground_state": {"method": "r²SCAN", "program": "our DFT code", "energy_above_hull_meV_per_atom": 69, "magnetic_order": "antiferromagnetic", "kind_of_order_is_decided_in_this_method": false}, "notes_on_the_results": {"notes": ["The remaining notes are on the crystal's structure and ground state.", "The magnetic order is undecided, since the lowest states are too close to rank with confidence. Only some starts reach its moments, and DFT often gives such a metal moments that the real one lacks, so this one's may not be real."]}, "run_times": {"this_property": ["Our DFT code, r²SCAN single point with Bader charges, 2 runs (14 atoms, 288 k-points, spin-polarised): 94 s to 3.0 min each on 16 vCPUs (AMD EPYC)."]}}